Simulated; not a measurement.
{"formula": "RhSbS3", "space_group": "Pnma", "property": "point defect", "of": {"defect": "interstitial Rh"}, "method": {"name": "HSE06 supercell at one k-point, with the atoms held where r²SCAN left them after a search in PBEsol, and corrected for its size", "program": "VASP 6.6.1, with our DFT code for the band gap and the permittivities, our DFT code for the step to the valence-band top, and pydefect 0.10.1 for the correction", "known_error": "This sort of defect wasn't checked systematically, but donors' levels deeper than 0.1 eV were 0.3 eV from measured ones on average, and anion vacancies' 0.5 eV. Any check of this hybrid's levels against measurement, here or in the notes, used r²SCAN's step from the supercell's highest filled level to the valence-band top. None was repeated with the hybrid's own step, which is used here. That step is calculated in our DFT code, and is taken to be the same in VASP."}, "notes": ["Charges from +3 to −1 were calculated, in a supercell of 60 atoms whose images lie 9.5 Å apart. There, at one mean-value k-point, away from Γ, VASP relaxed 15 defect structures with PBEsol, and then, with r²SCAN, the best at each charge that the defect held. A relaxation stops, often at its first step in the second functional, once it is predicted to gain under 4 meV more in the first or 8 meV in the second, and that gain is counted. One that runs out of steps may have up to 50 meV left. The size correction (after Kumagai and Oba) uses a static permittivity of 17 to 46 by axis.", "Where Rh has a partly filled d or f shell, its levels are less sure, since its structures and spins come from semilocal functionals, and a hybrid too can misplace such a shell.", "Each charge's spin was chosen at a k-point that splits degenerate levels, and in PBEsol unless another came close there, so a higher one may be the true one. Only its likeliest places were calculated, so a lower one may have been missed. Only the nearest neighbours are listed, so longer bonds may be left out."], "caution": "Some of these results are doubtful; see the notes after them.", "values": {"host_band_gap_eV": 1.24, "stable_charges": null, "transition_levels": [{"charges": "+3/+2", "above_valence_band_eV": 0.36, "below_conduction_band_eV": 0.88}, {"charges": "+2/0", "above_valence_band_eV": null, "below_conduction_band_eV": null}, {"charges": "0/-1", "above_valence_band_eV": 0.64, "below_conduction_band_eV": 0.6}]}, "structure": {"cell": {"a": 8.754, "b": 3.666, "c": 12.498}, "sites": [["Rh", "4c", 0.1637, 0.25, 0.048], ["Sb", "4c", 0.0108, 0.25, 0.6697], ["S", "4c", 0.1745, 0.25, 0.4948], ["S", "4c", 0.2989, 0.25, 0.2109], ["S", "4c", 0.4952, 0.25, 0.6014]], "relaxed_in": "r²SCAN", "starting_structure": "a calculated one from the Alexandria database"}, "ground_state": {"method": "r²SCAN", "program": "our DFT code", "energy_above_hull_meV_per_atom": 12, "magnetic_order": "none"}, "notes_on_the_results": {"notes": ["VASP then ran HSE06 on five of the defect's structures and on the perfect cell, with the atoms held. Those are the states that were stable in r²SCAN or might become so, with any other spin that lay lowest in PBEsol but that neither of the two could hold, and the hybrid hasn't tested any other charge. The valence-band top is the perfect cell's highest level, moved by HSE06's own step from its k-point to the true top, and the gap of 1.2 eV is HSE06's by our DFT code. These values leave out spin–orbit coupling, which hardly changes the ground state's gap. The step from the perfect cell's highest filled level to the valence-band top is 0.38 eV, by two HSE06 runs in our DFT code on r²SCAN's structures: the perfect supercell at its one k-point, and the crystal's own cell on a k-mesh. Having only one k-point shifts that level, usually downwards through the exact exchange, and counting the step from it cancels that error.", "At a charge of +1 it was run only without spin, between two states that have spin. So a lower state there may have been missed, and the level that skips it isn't settled.", "As the Fermi level rises through the gap, the defect's charge seems to go from +3 to +2, then 0, then −1. (+3/+2) lies 0.36 eV above the valence-band top and 0.88 eV below the conduction-band bottom. (+2/0) isn't settled, and came out 0.61 eV above the valence-band top and 0.63 eV below the conduction-band bottom. It takes more than one electron at once (negative U), and there the charge +1 lies 0.15 eV higher. (0/−1) lies 0.64 eV above the valence-band top and 0.60 eV below the conduction-band bottom.", "At a charge of +3, it has 5 S at 2.39 to 2.48 Å, 1 Sb at 2.55 Å and 1 Rh at 2.88 Å. At a charge of +2, with one unpaired electron and 61% of the atoms' spin on one Rh, it has 5 S at 2.38 to 2.56 Å, 1 Sb at 2.52 Å and 1 Rh at 2.85 Å. At a charge of 0, with one unpaired electron, it has 2 S at 2.17 to 2.23 Å and 2 Sb at 2.56 Å. At a charge of −1, it has 2 S at 2.16 to 2.23 Å and 2 Sb at 2.55 Å.", "The remaining notes are on the crystal's structure and ground state.", "Without spin–orbit coupling, a narrow gap in r²SCAN of a compound of Sb, Te, Hg or Tl can be too wide as well as too narrow."]}, "run_times": {"this_property": ["Our DFT code, r²SCAN single point (20 atoms, 30 k-points): 11 s on 4 vCPUs (Intel Xeon).", "Our DFT code, HSE06 single point with band energies (20 atoms, 48 k-points, bands at 6 k-points): 90 s on 32 vCPUs (AMD EPYC).", "Our DFT code, HSE06 single point (20 atoms, 48 k-points): 70 s on 32 vCPUs (AMD EPYC).", "Our DFT code, r²SCAN single point with band energies (20 atoms, 48 k-points, bands at 4 k-points): 37 s on 4 vCPUs (Intel Xeon).", "Our DFT code, r²SCAN DFPT Γ-point phonons, permittivity and Born charges with their ground state (20 atoms, 60 k-points, further k-points of its own for the field's response): 1.9 min on 16 vCPUs (AMD EPYC).", "pydefect, finite-size charge corrections, 22 runs: 2 to 4 s each on 4 vCPUs, summing to 48 s.", "Our DFT code, HSE06 single point of the perfect supercell for the step to the valence-band top (60 atoms, 1 k-point): 20 s on 16 vCPUs (Intel Xeon).", "Our DFT code, HSE06 single point with band edges for the step to the valence-band top (20 atoms, 42 k-points): 36 s on 16 vCPUs (Intel Xeon).", "Its runs, timed or not, include those on the perfect crystal, and the semilocal search for the defect's structures."]}}